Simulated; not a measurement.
{"formula": "MgAu5Ga", "space_group": "P4/mmm", "property": "optical response and colour of a metal", "method": {"name": "r²SCAN", "program": "dft", "known_error": "In our tests on 21 metals, its reflectance near 633 nm missed the measured one by 4 percentage points in the median, but by 19 to 28 in copper, TiN and AuAl₂, and in an earlier test by 38 in VN."}, "notes": ["The spectrum is that of independent particles, without local fields or spin–orbit coupling. The free electrons' damping isn't calculated, but taken as 0.1 eV. The transitions between bands are smeared by 0.1 eV, and their lifetimes, which would smooth peaks and dips, are left out.", "A reflectance is a flat surface's at normal incidence, and the colour is that of its mirror reflection in daylight. They and ε are means over polarisations. The film is free-standing and has that mean ε, and the sunlight is AM1.5G. The sphere is far smaller than the wavelength, and a value for a range is a mean over photon energy.", "r²SCAN puts the filled d bands of Au too high, so any transitions from them begin too low, in a true metal by some tenths of an eV.", "The lowest plasmon is taken as the first energy at which ε₁ rises through zero with an ε₂ under 2, or under 5 if that zero is sharp."], "values": {"unscreened_plasma_energy_of_free_electrons_eV": 7.89, "least_unscreened_plasma_energy_over_polarisations_eV": 7.83, "polarisation_of_plasmon_and_onset": "none, as they are those of the mean ε", "lowest_plasmon_eV": null, "interband_onset_eV": null, "reflectance_percent": {"450 nm": 65, "550 nm": 79, "633 nm": 82, "650 nm": 82}, "permittivity_at_633_nm": {"ε1": -20, "ε2": 11}, "interband_ε2": {"0.5 eV": 69, "0.75 eV": 43, "1 eV": 21, "1.25 eV": 22, "1.5 eV": 18, "2 eV": 9.9, "3 eV": 7.2, "5 eV": 4.0}, "plasmonic_quality_−ε1/ε2_at_633_nm": 1.7, "colour_CIELAB": {"L*": 91, "a*": -2, "b*": 11, "C*": 11}, "sunlight_absorbed_by_an_opaque_piece_percent": 19, "daylight_through_a_10_nm_film_percent": 33, "width_of_hyperbolic_range_eV": 0.0, "absorption_of_a_small_sphere_in_water_um2_per_um3": {"400 to 700 nm": 22, "700 to 1350 nm": 2.0}, "mean_interband_ε2_from_800_to_2500_nm": 32}, "structure": {"cell": {"a": 4.231, "c": 7.003}, "sites": [["Mg", "1a", 0, 0, 0], ["Au", "1c", 0.5, 0.5, 0], ["Au", "4i", 0, 0.5, 0.2812], ["Ga", "1d", 0.5, 0.5, 0.5]], "relaxed_in": "r²SCAN", "starting_structure": "a calculated one from the Alexandria database"}, "ground_state": {"method": "r²SCAN", "program": "dft", "energy_above_hull_meV_per_atom": 21, "magnetic_order": "none"}, "notes_on_the_results": {"notes": ["The free electrons' plasma energy is 7.89 eV (7.9 across c and 7.8 along c). The mean ε₁ first rises through zero at 8.13 eV, but with an ε₂ of 2.8 that is too damped to count as a plasmon. With such a loss a zero counts only if its width is under a fifth of its energy, and this one's width is more than that energy. The mean ε has no plasmon up to 21 eV.", "The mean ε₂ of the transitions between bands is already over 1 at 0.3 eV, the lowest energy that is looked at, so no onset is given.", "At 633 nm, depending on the polarisation, it reflects 83% across c and 78% along c, a contrast of 6 points by the unrounded values.", "The absorption of a small sphere of it in water has no strong, clear peak between 0.5 and 5 eV, but rises to 101 μm² per μm³ by 5 eV. The sphere's plasmon needs ε₁ near −3.5 and a small ε₂.", "From 6.37 eV to 6.89 eV, ε₁ is negative for one polarisation and positive for another, and that is the widest of several such stretches. But to count as hyperbolic it has to be larger in size than ε₂ in both, and no such range is 0.05 eV wide. Within that stretch it comes nearest at 6.64 eV, where ε is 0.05 + 3.8i across c and −0.17 + 3.4i along c."]}, "run_times": {"this_property": ["r²SCAN single point with independent-particle optics (7 atoms, 486 k-points, 38 empty bands): 8.9 min on 4 vCPUs (AMD EPYC)."]}}